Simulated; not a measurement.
{"formula": "SnGeTe2", "space_group": "R3m", "property": "vacancy", "of": {"defect": "Te vacancy", "site": ["Te", "3a", 0, 0, 0.5974], "charge": 0}, "method": {"name": "r²SCAN+rVV10 supercell, relaxed in a fixed cell", "program": "dft", "known_error": "In 25 pure metals the vacancy's energy was 0.3 eV from the measured one on average and up to 1.1 eV off, and five vacancies other than O's in compounds with a gap were 0.2 to 1.1 eV too low; no alloy or metallic compound was checked, and of magnetic compounds only two oxides, whose O vacancies were 0.3 and 0.9 eV too high."}, "notes": ["It is in a supercell of 64 atoms that repeats every 12.7 Å.", "In the compound the chemical potential of Te is at most its element's, and wherever it is lower, the vacancy costs less by as much.", "This functional tends to spread holes that may really be localised, with a distortion and a deep level, and no starting structure was made to localise a single one.", "Only the neutral defect was calculated, though in a crystal with a gap a charged one may cost less.", "An element's sites are numbered in the order in which the structure lists them.", "The values leave out spin–orbit coupling.", "The remaining notes are on the crystal's structure and ground state.", "With spin–orbit coupling a gap in r²SCAN+rVV10 is usually too narrow, so it needn't be nearer the real one than the gap without."], "caution": "The crystal's structure or ground state is in some doubt; see the notes after the results.", "structure": {"cell": {"a": 4.184, "c": 24.708}, "sites": [["Sn", "3a", 0, 0, 0], ["Ge", "3a", 0, 0, 0.1752], ["Te", "3a", 0, 0, 0.5974], ["Te", "3a", 0, 0, 0.7841]], "relaxed_in": "r²SCAN+rVV10", "starting_structure": "a calculated one from the Alexandria database"}, "values": {"formation_energy_with_its_atom_put_in_its_element_eV": 1.72, "the_same_with_no_atom_moved_eV": 2.62, "element_as": "trigonal Te (space group P3_121)", "change_of_net_moment_muB": null}, "ground_state": {"method": "r²SCAN+rVV10", "program": "dft", "energy_above_hull_meV_per_atom": 63, "magnetic_order": "none"}, "notes_on_the_results": {"notes": ["Of the sites that DFT relaxed, the cheapest is Te1.", "Relaxing moves the nearest atoms: 3 Sn by between 1.19 Å inwards and 0.44 Å outwards; 3 Ge by 0.03 Å inwards on average. That counts only the distance from the site, and the whole move is up to 2.06 Å. The distances that shorten by 0.4 Å or more, to under 3.6 Å, are 1 Sn–Te from 3.77 to 2.96 Å and 2 Sn–Sn from 4.18 to 2.99 Å.", "It has a moment of 0.43 μB. This cell's electrons don't divide between the spins in whole numbers, as a lone defect's would, so its moment is unsure. The crystal's gap in r²SCAN+rVV10 is 0.13 eV, and the vacancy leaves 2.0 holes in the valence band or near it. Its filled levels lie in the valence band or near it, so any electrons that it frees lie that low, which doesn't rule out a deep donor. Electrons or holes crowd the band of so small a cell, and an estimate of that, 0.24 eV, has been taken off the energy. Even so, the vacancy's energy can lie 0.5 eV from a lone one's.", "A learned potential (PET-OMat) gave DFT its first guesses. It also pushed the atoms around this vacancy to look for other minima, and the lowest that it reached in that way led DFT to the form that counts. Such a search can miss a still lower one. Also relaxed: Te2, 0.07 eV higher, but 0.17 eV lower without our estimates for crowded bands (its largest move is Sn's 0.59 Å and its shortest new contact is Ge–Te at 2.79 Å); Te1 from its first guess, 0.58 eV higher (its largest move is Sn's 0.45 Å and its shortest new contact is Sn–Sn at 3.45 Å).", "The remaining notes are on the crystal's structure and ground state.", "Another structure of this formula, one from Alexandria in space group R-3m, lies 27 meV per atom below the crystal.", "In r²SCAN+rVV10, a gap as narrow as this crystal's is often half the real one, or less."]}, "run_times": {"this_property": ["The learned potential PET-OMat, relaxations of a supercell with a vacancy (63 atoms, 2 defect positions): 55 s on 16 vCPUs (AMD EPYC).", "r²SCAN+rVV10 relaxation in a fixed cell, 7 runs (9 k-points): from 45 s (63 atoms, 4 steps) to 2.9 min (63 atoms, spin-polarised, 6 steps) on 16 vCPUs (AMD EPYC), summing to 12 min.", "r²SCAN+rVV10 single point, 14 runs (63 atoms): from 29 s (9 k-points) to 5.5 min (3×3×3 k-mesh, spin-polarised) on 16 vCPUs, summing to 24 min.", "r²SCAN+rVV10 single point, 2 runs (4 atoms): 6 s (144 k-points) and 10 s (432 k-points) on 4 vCPUs (AMD EPYC).", "Together these used 9.9 vCPU-hours.", "Its runs, timed or not, include those on the perfect crystal, but not any shared ones behind its element's energy."]}}